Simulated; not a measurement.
{"series": "Reduction of Fe(III) with n × ammonia, at a net charge of +3, to Fe(II), with no proton", "what_changes": "the number of ligands, n", "about": "These values are gathered from the members' own records, and the series may have further members that aren't given here. A pair of members is compared in the methods that have both. The methods disagree on it if two put it in opposite orders, each by more than any stated margin, and it's otherwise too close to tell if one is within that margin. Signs are counted likewise. A percentage is null where the mean size is within the margin. Agreement between methods doesn't show that they're right.", "quantities": [{"quantity": "standard potential against the hydrogen electrode, in V, with 12 outer waters", "methods_and_checks": ["Single points in def2-TZVPD and SMD water, with any CCSD(T) in a local approximation (DLPNO) and near its basis limit, on B3LYP-D4's structures and vibrations of the lowest forms that a learned potential proposed, at 25 °C. Any CCSD(T) has ωB97M-V's outer waters. All methods share their arrangements, which scatter by about 6 kJ/mol a solute, so small differences between members may be chance. Against 76 potentials that were measured, or follow from measured constants, ωB97M-V's values with 12 outer waters were 0.20 V off on average (34% of their mean size), with a mean error of +0.12. The other methods' average misses were: PBE0-D3(BJ) 0.19, r²SCAN-D4 0.31, CCSD(T) 0.08 (on 12). Between like-charged cases that differ only in the ion or the ligand, the 104 changes were off by 35% of their measured mean size, and 96% of the 83 of 0.2 V or more had the right sign. Within one oxidation state, the 46 changes were off by 14% of their measured mean size, and 100% of the 35 of 0.2 V or more had the right sign. The check of ωB97M-V, whose marks were 0.3 V, 50% and 85%, was passed."], "members": [{"member": "n = 1", "note": "[Fe(NH₃)(H₂O)₅]³⁺ + e⁻ ⇌ [Fe(NH₃)(H₂O)₅]²⁺.", "ωB97M-V": 1.04, "PBE0-D3(BJ)": 0.92, "r²SCAN-D4": 0.39}, {"member": "n = 2", "note": "[Fe(NH₃)₂(H₂O)₄]³⁺ + e⁻ ⇌ [Fe(NH₃)₂(H₂O)₄]²⁺.", "ωB97M-V": 0.93, "PBE0-D3(BJ)": 0.78, "r²SCAN-D4": 0.25}, {"member": "n = 3", "note": "[Fe(NH₃)₃(H₂O)₃]³⁺ + e⁻ ⇌ [Fe(NH₃)₃(H₂O)₃]²⁺.", "ωB97M-V": 1.0, "PBE0-D3(BJ)": 0.89, "r²SCAN-D4": 0.39}, {"member": "n = 4", "note": "[Fe(NH₃)₄(H₂O)₂]³⁺ + e⁻ ⇌ [Fe(NH₃)₄(H₂O)₂]²⁺. Its record lists a doubt.", "ωB97M-V": 1.01, "PBE0-D3(BJ)": 0.89, "r²SCAN-D4": 0.45}, {"member": "n = 5", "note": "[Fe(NH₃)₅(H₂O)]³⁺ + e⁻ ⇌ [Fe(NH₃)₅(H₂O)]²⁺.", "ωB97M-V": 0.84, "PBE0-D3(BJ)": 1.02, "r²SCAN-D4": 0.2}, {"member": "n = 6", "note": "[Fe(NH₃)₆]³⁺ + e⁻ ⇌ [Fe(NH₃)₆]²⁺.", "ωB97M-V": 0.81, "PBE0-D3(BJ)": 0.95, "r²SCAN-D4": 0.24}], "agreement": {"margin": 0.05, "all methods": {"on_each_member's_sign": {"agree": 6, "disagree": 0}, "on_each_pair's_order": {"agree": 3, "disagree": 7, "too_close_to_tell": 5}}, "PBE0-D3(BJ) against ωB97M-V": {"on_each_member's_sign": {"agree": 6, "disagree": 0}, "on_each_pair's_order": {"agree": 3, "disagree": 7, "too_close_to_tell": 5}, "mean_difference": -0.03, "mean_absolute_difference_as_percent_of_the_mean_size": 14.6, "mean_absolute_difference_in_changes_between_members_as_percent_of_their_mean_size": 141.0}, "r²SCAN-D4 against ωB97M-V": {"on_each_member's_sign": {"agree": 6, "disagree": 0}, "on_each_pair's_order": {"agree": 9, "disagree": 0, "too_close_to_tell": 6}, "mean_difference": -0.618, "mean_absolute_difference_as_percent_of_the_mean_size": 65.9, "mean_absolute_difference_in_changes_between_members_as_percent_of_their_mean_size": 50.3}}}, {"quantity": "standard potential against the hydrogen electrode, in V, with no outer waters", "methods_and_checks": ["Single points in def2-TZVPD and SMD water, with any CCSD(T) in a local approximation (DLPNO) and near its basis limit, on B3LYP-D4's structures and vibrations of the lowest forms that a learned potential proposed, at 25 °C. Each species' form was chosen by ωB97M-V, allowing for outer waters, and so needn't be its lowest without them, or in another method. Against 76 potentials that were measured, or follow from measured constants, ωB97M-V's values with no outer waters were 0.47 V off on average (83% of their mean size), with a mean error of +0.43. The other methods' average misses were: PBE0-D3(BJ) 0.36, r²SCAN-D4 0.27, LC-ωPBE-D3(BJ) 0.44, CCSD(T) 0.29 (on 12). Between like-charged cases that differ only in the ion or the ligand, the 104 changes were off by 29% of their measured mean size, and 99% of the 83 of 0.2 V or more had the right sign. Within one oxidation state, the 46 changes were off by 18% of their measured mean size, and 100% of the 35 of 0.2 V or more had the right sign. The check of ωB97M-V, whose marks were 0.3 V, 50% and 85%, was missed."], "members": [{"member": "n = 1", "note": "[Fe(NH₃)(H₂O)₅]³⁺ + e⁻ ⇌ [Fe(NH₃)(H₂O)₅]²⁺.", "ωB97M-V": 1.81, "PBE0-D3(BJ)": 1.51, "r²SCAN-D4": 1.06, "LC-ωPBE-D3(BJ)": 1.77}, {"member": "n = 2", "note": "[Fe(NH₃)₂(H₂O)₄]³⁺ + e⁻ ⇌ [Fe(NH₃)₂(H₂O)₄]²⁺.", "ωB97M-V": 1.66, "PBE0-D3(BJ)": 1.35, "r²SCAN-D4": 0.92, "LC-ωPBE-D3(BJ)": 1.6}, {"member": "n = 3", "note": "[Fe(NH₃)₃(H₂O)₃]³⁺ + e⁻ ⇌ [Fe(NH₃)₃(H₂O)₃]²⁺.", "ωB97M-V": 1.52, "PBE0-D3(BJ)": 1.2, "r²SCAN-D4": 0.79, "LC-ωPBE-D3(BJ)": 1.44}, {"member": "n = 4", "note": "[Fe(NH₃)₄(H₂O)₂]³⁺ + e⁻ ⇌ [Fe(NH₃)₄(H₂O)₂]²⁺. Its record lists a doubt.", "ωB97M-V": 1.43, "PBE0-D3(BJ)": 1.11, "r²SCAN-D4": 0.71, "LC-ωPBE-D3(BJ)": 1.35}, {"member": "n = 5", "note": "[Fe(NH₃)₅(H₂O)]³⁺ + e⁻ ⇌ [Fe(NH₃)₅(H₂O)]²⁺.", "ωB97M-V": 1.27, "PBE0-D3(BJ)": 1.23, "r²SCAN-D4": 0.48, "LC-ωPBE-D3(BJ)": 1.02}, {"member": "n = 6", "note": "[Fe(NH₃)₆]³⁺ + e⁻ ⇌ [Fe(NH₃)₆]²⁺.", "ωB97M-V": 0.97, "PBE0-D3(BJ)": 0.92, "r²SCAN-D4": 0.18, "LC-ωPBE-D3(BJ)": 0.69}], "agreement": {"margin": 0.05, "all methods": {"on_each_member's_sign": {"agree": 6, "disagree": 0}, "on_each_pair's_order": {"agree": 13, "disagree": 1, "too_close_to_tell": 1}}, "PBE0-D3(BJ) against ωB97M-V": {"on_each_member's_sign": {"agree": 6, "disagree": 0}, "on_each_pair's_order": {"agree": 13, "disagree": 1, "too_close_to_tell": 1}, "mean_difference": -0.223, "mean_absolute_difference_as_percent_of_the_mean_size": 15.5, "mean_absolute_difference_in_changes_between_members_as_percent_of_their_mean_size": 40.7}, "r²SCAN-D4 against ωB97M-V": {"on_each_member's_sign": {"agree": 6, "disagree": 0}, "on_each_pair's_order": {"agree": 15, "disagree": 0}, "mean_difference": -0.753, "mean_absolute_difference_as_percent_of_the_mean_size": 52.2, "mean_absolute_difference_in_changes_between_members_as_percent_of_their_mean_size": 9.9}, "LC-ωPBE-D3(BJ) against ωB97M-V": {"on_each_member's_sign": {"agree": 6, "disagree": 0}, "on_each_pair's_order": {"agree": 15, "disagree": 0}, "mean_difference": -0.132, "mean_absolute_difference_as_percent_of_the_mean_size": 9.1, "mean_absolute_difference_in_changes_between_members_as_percent_of_their_mean_size": 32.4}}}]}